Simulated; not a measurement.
{"series": "Ions by the loss of NH2 from MF2(NH2), in the gas", "what_changes": "the central atom, M", "about": "These values are gathered from the members' own records, and the series may have further members that aren't given here. A pair of members is compared in the methods that have both. The methods disagree on it if two put it in opposite orders, each by more than any stated margin, and it's otherwise too close to tell if one is within that margin. Signs are counted likewise. A percentage is null where the mean size is within the margin. Agreement between methods doesn't show that they're right.", "quantities": [{"quantity": "the threshold at 0 K of dissociative attachment, with the electron on what is lost, in eV", "methods_and_checks": ["A threshold is the least energy that an electron has to bring for the parts at rest, with no barrier or resonance calculated, and a negative one means that the step gives out energy. Single points in PySCF, in a triple-zeta basis with diffuse functions (quadruple zeta for CCSD(T)), on ωB97X-D3(BJ) structures, with a shared spin–orbit shift and, unless the value is vertical, zero-point energy. A member may never have been made. Each ion has the lowest form that any start reached. Other isomers weren't searched for, and may lie lower. Thresholds of attachment aren't checked against measurements."], "members": [{"member": "e⁻ + TiF2(NH2) → TiF2 + NH2⁻", "ωB97M-V": 3.4, "PBE0-D3(BJ)": 3.48, "r²SCAN-D4": 3.57, "B2GP-PLYP-D3(BJ)": 3.43, "CCSD(T)": 3.53}, {"member": "e⁻ + ZrF2(NH2) → ZrF2 + NH2⁻", "note": "The singlet of ZrF2 lies too close to its triplet to be sure of its spin.", "ωB97M-V": 3.95, "PBE0-D3(BJ)": 3.97, "r²SCAN-D4": 3.93, "B2GP-PLYP-D3(BJ)": 3.98, "CCSD(T)": 3.93}, {"member": "e⁻ + HfF2(NH2) → HfF2 + NH2⁻", "ωB97M-V": 3.64, "PBE0-D3(BJ)": 3.98, "r²SCAN-D4": 4.02, "B2GP-PLYP-D3(BJ)": 3.77, "CCSD(T)": 3.52}, {"member": "e⁻ + TaF2(NH2) → TaF2 + NH2⁻", "note": "The methods disagree on the spin of TaF2: the doublet is lower in ωB97M-V, by up to 0.05 eV. The relaxed TaF2 is taken as the quartet in every method.", "ωB97M-V": 3.97, "PBE0-D3(BJ)": 3.78, "r²SCAN-D4": 3.75, "B2GP-PLYP-D3(BJ)": 3.92, "CCSD(T)": 3.8}, {"member": "e⁻ + MoF2(NH2) → MoF2 + NH2⁻", "ωB97M-V": 3.08, "PBE0-D3(BJ)": 3.16, "r²SCAN-D4": 3.13, "B2GP-PLYP-D3(BJ)": 3.13, "CCSD(T)": 3.05}, {"member": "e⁻ + WF2(NH2) → WF2 + NH2⁻", "note": "The methods disagree on the spin of WF2(NH2): the quartet is lower in PBE0-D3(BJ) and r²SCAN-D4, by up to 0.15 eV. The relaxed WF2(NH2) is taken as the doublet in every method. The methods disagree on the spin of WF2: the singlet is lower in r²SCAN-D4, by up to 0.13 eV. The relaxed WF2 is taken as the triplet in every method. Its own record has more doubts.", "ωB97M-V": 3.06, "PBE0-D3(BJ)": 3.38, "r²SCAN-D4": 3.61, "B2GP-PLYP-D3(BJ)": 3.2, "CCSD(T)": 3.07}, {"member": "e⁻ + RuF2(NH2) → RuF2 + NH2⁻", "note": "The methods disagree on the spin of RuF2(NH2): the quartet is lower in PBE0-D3(BJ) and r²SCAN-D4, by up to 0.06 eV. The relaxed RuF2(NH2) is taken as the doublet in every method.", "ωB97M-V": 1.47, "PBE0-D3(BJ)": 1.53, "r²SCAN-D4": 1.63, "B2GP-PLYP-D3(BJ)": 1.45, "CCSD(T)": 1.34}, {"member": "e⁻ + CoF2(NH2) → CoF2 + NH2⁻", "ωB97M-V": 0.84, "PBE0-D3(BJ)": 1.12, "r²SCAN-D4": 1.62, "B2GP-PLYP-D3(BJ)": 0.75, "CCSD(T)": 1.0}, {"member": "e⁻ + RhF2(NH2) → RhF2 + NH2⁻", "note": "The methods disagree on the spin of RhF2(NH2): the singlet is lower in B2GP-PLYP-D3(BJ), by up to 0.12 eV. The relaxed RhF2(NH2) is taken as the triplet in every method.", "ωB97M-V": 1.12, "PBE0-D3(BJ)": 1.34, "r²SCAN-D4": 1.66, "B2GP-PLYP-D3(BJ)": 1.2, "CCSD(T)": 1.17}, {"member": "e⁻ + IrF2(NH2) → IrF2 + NH2⁻", "ωB97M-V": 1.78, "PBE0-D3(BJ)": 2.1, "r²SCAN-D4": 2.41, "B2GP-PLYP-D3(BJ)": 2.1, "CCSD(T)": 1.98}, {"member": "e⁻ + BF2(NH2) → BF2 + NH2⁻", "ωB97M-V": 5.23, "PBE0-D3(BJ)": 5.15, "r²SCAN-D4": 5.0, "B2GP-PLYP-D3(BJ)": 5.12, "CCSD(T)": 5.08}, {"member": "e⁻ + AlF2(NH2) → AlF2 + NH2⁻", "ωB97M-V": 4.0, "PBE0-D3(BJ)": 3.86, "r²SCAN-D4": 3.82, "B2GP-PLYP-D3(BJ)": 3.92, "CCSD(T)": 3.9}, {"member": "e⁻ + GaF2(NH2) → GaF2 + NH2⁻", "ωB97M-V": 3.02, "PBE0-D3(BJ)": 3.04, "r²SCAN-D4": 2.94, "B2GP-PLYP-D3(BJ)": 3.07, "CCSD(T)": 3.09}, {"member": "e⁻ + InF2(NH2) → InF2 + NH2⁻", "ωB97M-V": 2.23, "PBE0-D3(BJ)": 2.21, "r²SCAN-D4": 2.11, "B2GP-PLYP-D3(BJ)": 2.22, "CCSD(T)": 2.24}, {"member": "e⁻ + SiF2(NH2) → SiF2 + NH2⁻", "ωB97M-V": 1.71, "PBE0-D3(BJ)": 2.11, "r²SCAN-D4": 2.21, "B2GP-PLYP-D3(BJ)": 1.93, "CCSD(T)": 1.8}, {"member": "e⁻ + GeF2(NH2) → GeF2 + NH2⁻", "ωB97M-V": 0.61, "PBE0-D3(BJ)": 0.87, "r²SCAN-D4": 0.91, "B2GP-PLYP-D3(BJ)": 0.71, "CCSD(T)": 0.63}, {"member": "e⁻ + SnF2(NH2) → SnF2 + NH2⁻", "ωB97M-V": 0.36, "PBE0-D3(BJ)": 0.54, "r²SCAN-D4": 0.59, "B2GP-PLYP-D3(BJ)": 0.32, "CCSD(T)": 0.29}], "agreement": {"margin": 0.05, "all methods": {"on_each_member's_sign": {"agree": 17, "disagree": 0}, "on_each_pair's_order": {"agree": 118, "disagree": 5, "too_close_to_tell": 13}}, "PBE0-D3(BJ) against ωB97M-V": {"on_each_member's_sign": {"agree": 17, "disagree": 0}, "on_each_pair's_order": {"agree": 127, "disagree": 2, "too_close_to_tell": 7}, "mean_difference": 0.126, "mean_absolute_difference_as_percent_of_the_mean_size": 6.9, "mean_absolute_difference_in_changes_between_members_as_percent_of_their_mean_size": 12.7}, "r²SCAN-D4 against ωB97M-V": {"on_each_member's_sign": {"agree": 17, "disagree": 0}, "on_each_pair's_order": {"agree": 122, "disagree": 5, "too_close_to_tell": 9}, "mean_difference": 0.202, "mean_absolute_difference_as_percent_of_the_mean_size": 11.8, "mean_absolute_difference_in_changes_between_members_as_percent_of_their_mean_size": 22.9}, "B2GP-PLYP-D3(BJ) against ωB97M-V": {"on_each_member's_sign": {"agree": 17, "disagree": 0}, "on_each_pair's_order": {"agree": 130, "disagree": 0, "too_close_to_tell": 6}, "mean_difference": 0.0441, "mean_absolute_difference_as_percent_of_the_mean_size": 3.6, "mean_absolute_difference_in_changes_between_members_as_percent_of_their_mean_size": 7.8}, "CCSD(T) against ωB97M-V": {"on_each_member's_sign": {"agree": 17, "disagree": 0}, "on_each_pair's_order": {"agree": 129, "disagree": 0, "too_close_to_tell": 7}, "mean_difference": -0.00294, "mean_absolute_difference_as_percent_of_the_mean_size": 3.5, "mean_absolute_difference_in_changes_between_members_as_percent_of_their_mean_size": 7.9}}}, {"quantity": "the threshold at 0 K of dissociative ionisation, in eV", "methods_and_checks": ["A threshold is the least energy that an electron has to bring for the parts at rest, with no barrier or resonance calculated, and a negative one means that the step gives out energy. Single points in PySCF, in a triple-zeta basis with diffuse functions (quadruple zeta for CCSD(T)), on ωB97X-D3(BJ) structures, with a shared spin–orbit shift and, unless the value is vertical, zero-point energy. A member may never have been made. Each ion has the lowest form that any start reached. Other isomers weren't searched for, and may lie lower. The check that follows covers only the members that are marked as within it. On 16 measured thresholds of dissociative ionisation (of halomethanes, three hydrides and three carbonyls), ωB97M-V is off by a mean of 0.25 eV (2.1%), which passes the limit of 3% that was set beforehand, as do its trends."], "members": [{"member": "e⁻ + TiF2(NH2) → TiF2⁺ + NH2 + 2 e⁻", "ωB97M-V": 11.91, "PBE0-D3(BJ)": 11.92, "r²SCAN-D4": 11.97, "B2GP-PLYP-D3(BJ)": 11.97, "CCSD(T)": 12.13}, {"member": "e⁻ + HfF2(NH2) → HfF2⁺ + NH2 + 2 e⁻", "ωB97M-V": 12.09, "PBE0-D3(BJ)": 12.05, "r²SCAN-D4": 12.03, "B2GP-PLYP-D3(BJ)": 12.1, "CCSD(T)": 12.1}, {"member": "e⁻ + TaF2(NH2) → TaF2⁺ + NH2 + 2 e⁻", "ωB97M-V": 12.63, "PBE0-D3(BJ)": 12.42, "r²SCAN-D4": 12.31, "B2GP-PLYP-D3(BJ)": 12.6, "CCSD(T)": 12.63}, {"member": "e⁻ + MoF2(NH2) → MoF2⁺ + NH2 + 2 e⁻", "ωB97M-V": 12.42, "PBE0-D3(BJ)": 12.49, "r²SCAN-D4": 12.55, "B2GP-PLYP-D3(BJ)": 12.53, "CCSD(T)": 12.61}, {"member": "e⁻ + WF2(NH2) → WF2⁺ + NH2 + 2 e⁻", "note": "The methods disagree on the spin of WF2(NH2): the quartet is lower in PBE0-D3(BJ) and r²SCAN-D4, by up to 0.15 eV. The relaxed WF2(NH2) is taken as the doublet in every method.", "ωB97M-V": 12.48, "PBE0-D3(BJ)": 12.27, "r²SCAN-D4": 12.27, "B2GP-PLYP-D3(BJ)": 12.42, "CCSD(T)": 12.33}, {"member": "e⁻ + RuF2(NH2) → RuF2⁺ + NH2 + 2 e⁻", "note": "The methods disagree on the spin of RuF2(NH2): the quartet is lower in PBE0-D3(BJ) and r²SCAN-D4, by up to 0.06 eV. The relaxed RuF2(NH2) is taken as the doublet in every method.", "ωB97M-V": 12.43, "PBE0-D3(BJ)": 12.38, "r²SCAN-D4": 12.37, "B2GP-PLYP-D3(BJ)": 12.5, "CCSD(T)": 12.55}, {"member": "e⁻ + CoF2(NH2) → CoF2⁺ + NH2 + 2 e⁻", "ωB97M-V": 12.76, "PBE0-D3(BJ)": 12.68, "r²SCAN-D4": 12.67, "B2GP-PLYP-D3(BJ)": 12.73, "CCSD(T)": 12.88}, {"member": "e⁻ + RhF2(NH2) → RhF2⁺ + NH2 + 2 e⁻", "note": "The methods disagree on the spin of RhF2(NH2): the singlet is lower in B2GP-PLYP-D3(BJ), by up to 0.12 eV. The relaxed RhF2(NH2) is taken as the triplet in every method.", "ωB97M-V": 12.57, "PBE0-D3(BJ)": 12.57, "r²SCAN-D4": 12.69, "B2GP-PLYP-D3(BJ)": 12.61, "CCSD(T)": 12.72}, {"member": "e⁻ + IrF2(NH2) → IrF2⁺ + NH2 + 2 e⁻", "ωB97M-V": 13.16, "PBE0-D3(BJ)": 13.09, "r²SCAN-D4": 13.05, "B2GP-PLYP-D3(BJ)": 13.31, "CCSD(T)": 13.23}, {"member": "e⁻ + AlF2(NH2) → AlF2⁺ + NH2 + 2 e⁻", "ωB97M-V": 13.24, "PBE0-D3(BJ)": 13.2, "r²SCAN-D4": 13.15, "B2GP-PLYP-D3(BJ)": 13.23, "CCSD(T)": 13.25}, {"member": "e⁻ + GaF2(NH2) → GaF2⁺ + NH2 + 2 e⁻", "ωB97M-V": 12.95, "PBE0-D3(BJ)": 12.88, "r²SCAN-D4": 12.86, "B2GP-PLYP-D3(BJ)": 12.95, "CCSD(T)": 13.05}, {"member": "e⁻ + InF2(NH2) → InF2⁺ + NH2 + 2 e⁻", "ωB97M-V": 11.9, "PBE0-D3(BJ)": 11.79, "r²SCAN-D4": 11.74, "B2GP-PLYP-D3(BJ)": 11.91, "CCSD(T)": 11.96}, {"member": "e⁻ + SiF2(NH2) → SiF2⁺ + NH2 + 2 e⁻", "ωB97M-V": 13.17, "PBE0-D3(BJ)": 13.27, "r²SCAN-D4": 13.18, "B2GP-PLYP-D3(BJ)": 13.21, "CCSD(T)": 13.29}, {"member": "e⁻ + GeF2(NH2) → GeF2⁺ + NH2 + 2 e⁻", "ωB97M-V": 12.82, "PBE0-D3(BJ)": 12.84, "r²SCAN-D4": 12.81, "B2GP-PLYP-D3(BJ)": 12.86, "CCSD(T)": 12.94}, {"member": "e⁻ + SnF2(NH2) → SnF2⁺ + NH2 + 2 e⁻", "ωB97M-V": 12.08, "PBE0-D3(BJ)": 12.03, "r²SCAN-D4": 12.01, "B2GP-PLYP-D3(BJ)": 12.09, "CCSD(T)": 12.16}], "agreement": {"margin": 0.05, "all methods": {"on_each_member's_sign": {"agree": 15, "disagree": 0}, "on_each_pair's_order": {"agree": 89, "disagree": 7, "too_close_to_tell": 9}}, "PBE0-D3(BJ) against ωB97M-V": {"on_each_member's_sign": {"agree": 15, "disagree": 0}, "on_each_pair's_order": {"agree": 94, "disagree": 4, "too_close_to_tell": 7}, "mean_difference": -0.0487, "mean_absolute_difference_as_percent_of_the_mean_size": 0.6, "mean_absolute_difference_in_changes_between_members_as_percent_of_their_mean_size": 18.5}, "r²SCAN-D4 against ωB97M-V": {"on_each_member's_sign": {"agree": 15, "disagree": 0}, "on_each_pair's_order": {"agree": 91, "disagree": 4, "too_close_to_tell": 10}, "mean_difference": -0.0633, "mean_absolute_difference_as_percent_of_the_mean_size": 0.8, "mean_absolute_difference_in_changes_between_members_as_percent_of_their_mean_size": 25.3}, "B2GP-PLYP-D3(BJ) against ωB97M-V": {"on_each_member's_sign": {"agree": 15, "disagree": 0}, "on_each_pair's_order": {"agree": 96, "disagree": 2, "too_close_to_tell": 7}, "mean_difference": 0.0273, "mean_absolute_difference_as_percent_of_the_mean_size": 0.4, "mean_absolute_difference_in_changes_between_members_as_percent_of_their_mean_size": 11.9}, "CCSD(T) against ωB97M-V": {"on_each_member's_sign": {"agree": 15, "disagree": 0}, "on_each_pair's_order": {"agree": 93, "disagree": 2, "too_close_to_tell": 10}, "mean_difference": 0.0813, "mean_absolute_difference_as_percent_of_the_mean_size": 0.8, "mean_absolute_difference_in_changes_between_members_as_percent_of_their_mean_size": 18.7}}}, {"quantity": "the threshold at 0 K of dissociative attachment, with the electron on what remains, in eV", "methods_and_checks": ["A threshold is the least energy that an electron has to bring for the parts at rest, with no barrier or resonance calculated, and a negative one means that the step gives out energy. Single points in PySCF, in a triple-zeta basis with diffuse functions (quadruple zeta for CCSD(T)), on ωB97X-D3(BJ) structures, with a shared spin–orbit shift and, unless the value is vertical, zero-point energy. A member may never have been made. Each ion has the lowest form that any start reached. Other isomers weren't searched for, and may lie lower. Thresholds of attachment aren't checked against measurements."], "members": [{"member": "e⁻ + TiF2(NH2) → TiF2⁻ + NH2", "ωB97M-V": 3.0, "PBE0-D3(BJ)": 3.18, "r²SCAN-D4": 3.27, "B2GP-PLYP-D3(BJ)": 3.09, "CCSD(T)": 3.15}, {"member": "e⁻ + HfF2(NH2) → HfF2⁻ + NH2", "ωB97M-V": 3.52, "PBE0-D3(BJ)": 3.61, "r²SCAN-D4": 3.7, "B2GP-PLYP-D3(BJ)": 3.59, "CCSD(T)": 3.47}, {"member": "e⁻ + TaF2(NH2) → TaF2⁻ + NH2", "note": "The methods disagree on the spin of TaF2⁻: the singlet is lower in r²SCAN-D4, by up to 0.10 eV. The relaxed TaF2⁻ is taken as the triplet in every method.", "ωB97M-V": 3.12, "PBE0-D3(BJ)": 3.11, "r²SCAN-D4": 3.21, "B2GP-PLYP-D3(BJ)": 3.18, "CCSD(T)": 3.07}, {"member": "e⁻ + MoF2(NH2) → MoF2⁻ + NH2", "note": "The quartet of MoF2⁻ lies too close to its sextet to be sure of its spin.", "ωB97M-V": 2.46, "PBE0-D3(BJ)": 2.32, "r²SCAN-D4": 2.32, "B2GP-PLYP-D3(BJ)": 2.41, "CCSD(T)": 2.34}, {"member": "e⁻ + WF2(NH2) → WF2⁻ + NH2", "note": "The methods disagree on the spin of WF2(NH2): the quartet is lower in PBE0-D3(BJ) and r²SCAN-D4, by up to 0.15 eV. The relaxed WF2(NH2) is taken as the doublet in every method. The methods disagree on the spin of WF2⁻: the doublet is lower in r²SCAN-D4, by up to 0.04 eV. The relaxed WF2⁻ is taken as the quartet in every method.", "ωB97M-V": 2.78, "PBE0-D3(BJ)": 2.85, "r²SCAN-D4": 3.07, "B2GP-PLYP-D3(BJ)": 2.89, "CCSD(T)": 2.72}, {"member": "e⁻ + RuF2(NH2) → RuF2⁻ + NH2", "note": "The methods disagree on the spin of RuF2(NH2): the quartet is lower in PBE0-D3(BJ) and r²SCAN-D4, by up to 0.06 eV. The relaxed RuF2(NH2) is taken as the doublet in every method.", "ωB97M-V": 0.13, "PBE0-D3(BJ)": 0.25, "r²SCAN-D4": 0.28, "B2GP-PLYP-D3(BJ)": 0.1, "CCSD(T)": 0.05}, {"member": "e⁻ + CoF2(NH2) → CoF2⁻ + NH2", "note": "In the reference determinant of CCSD(T), CoF2⁻ is a mixture of spins (⟨S²⟩ is 2.35, against 2.00 for a pure triplet), which makes CCSD(T) and B2GP-PLYP-D3(BJ) less sure.", "ωB97M-V": -0.44, "PBE0-D3(BJ)": -0.18, "r²SCAN-D4": 0.05, "B2GP-PLYP-D3(BJ)": -0.28, "CCSD(T)": -0.17}, {"member": "e⁻ + RhF2(NH2) → RhF2⁻ + NH2", "note": "The methods disagree on the spin of RhF2(NH2): the singlet is lower in B2GP-PLYP-D3(BJ), by up to 0.12 eV. The relaxed RhF2(NH2) is taken as the triplet in every method.", "ωB97M-V": -0.72, "PBE0-D3(BJ)": -0.54, "r²SCAN-D4": -0.36, "B2GP-PLYP-D3(BJ)": -0.79, "CCSD(T)": -0.77}, {"member": "e⁻ + IrF2(NH2) → IrF2⁻ + NH2", "ωB97M-V": -0.05, "PBE0-D3(BJ)": 0.09, "r²SCAN-D4": 0.14, "B2GP-PLYP-D3(BJ)": 0.03, "CCSD(T)": -0.08}, {"member": "e⁻ + AlF2(NH2) → AlF2⁻ + NH2", "ωB97M-V": 2.59, "PBE0-D3(BJ)": 2.51, "r²SCAN-D4": 2.57, "B2GP-PLYP-D3(BJ)": 2.68, "CCSD(T)": 2.63}, {"member": "e⁻ + GaF2(NH2) → GaF2⁻ + NH2", "ωB97M-V": 0.76, "PBE0-D3(BJ)": 0.79, "r²SCAN-D4": 0.72, "B2GP-PLYP-D3(BJ)": 0.88, "CCSD(T)": 0.91}, {"member": "e⁻ + InF2(NH2) → InF2⁻ + NH2", "ωB97M-V": -0.26, "PBE0-D3(BJ)": -0.31, "r²SCAN-D4": -0.39, "B2GP-PLYP-D3(BJ)": -0.35, "CCSD(T)": -0.26}, {"member": "e⁻ + SiF2(NH2) → SiF2⁻ + NH2", "ωB97M-V": 2.18, "PBE0-D3(BJ)": 2.2, "r²SCAN-D4": 2.24, "B2GP-PLYP-D3(BJ)": 2.31, "CCSD(T)": 2.27}, {"member": "e⁻ + GeF2(NH2) → GeF2⁻ + NH2", "ωB97M-V": 0.57, "PBE0-D3(BJ)": 0.59, "r²SCAN-D4": 0.58, "B2GP-PLYP-D3(BJ)": 0.64, "CCSD(T)": 0.64}, {"member": "e⁻ + SnF2(NH2) → SnF2⁻ + NH2", "ωB97M-V": -0.04, "PBE0-D3(BJ)": -0.04, "r²SCAN-D4": -0.04, "B2GP-PLYP-D3(BJ)": -0.08, "CCSD(T)": -0.05}], "agreement": {"margin": 0.05, "all methods": {"on_each_member's_sign": {"agree": 11, "disagree": 1, "too_close_to_tell": 3}, "on_each_pair's_order": {"agree": 100, "disagree": 3, "too_close_to_tell": 2}}, "PBE0-D3(BJ) against ωB97M-V": {"on_each_member's_sign": {"agree": 13, "disagree": 0, "too_close_to_tell": 2}, "on_each_pair's_order": {"agree": 102, "disagree": 2, "too_close_to_tell": 1}, "mean_difference": 0.0553, "mean_absolute_difference_as_percent_of_the_mean_size": 6.1, "mean_absolute_difference_in_changes_between_members_as_percent_of_their_mean_size": 7.2}, "r²SCAN-D4 against ωB97M-V": {"on_each_member's_sign": {"agree": 12, "disagree": 0, "too_close_to_tell": 3}, "on_each_pair's_order": {"agree": 100, "disagree": 3, "too_close_to_tell": 2}, "mean_difference": 0.117, "mean_absolute_difference_as_percent_of_the_mean_size": 10.7, "mean_absolute_difference_in_changes_between_members_as_percent_of_their_mean_size": 12.0}, "B2GP-PLYP-D3(BJ) against ωB97M-V": {"on_each_member's_sign": {"agree": 13, "disagree": 0, "too_close_to_tell": 2}, "on_each_pair's_order": {"agree": 103, "disagree": 1, "too_close_to_tell": 1}, "mean_difference": 0.0467, "mean_absolute_difference_as_percent_of_the_mean_size": 5.6, "mean_absolute_difference_in_changes_between_members_as_percent_of_their_mean_size": 5.2}, "CCSD(T) against ωB97M-V": {"on_each_member's_sign": {"agree": 12, "disagree": 0, "too_close_to_tell": 3}, "on_each_pair's_order": {"agree": 102, "disagree": 2, "too_close_to_tell": 1}, "mean_difference": 0.0213, "mean_absolute_difference_as_percent_of_the_mean_size": 5.4, "mean_absolute_difference_in_changes_between_members_as_percent_of_their_mean_size": 6.8}}}]}